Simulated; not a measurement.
{"material": "amorphous SiO₂/largely crystalline HfO₂ with an oxide layer of 50% Ge and 50% Ra", "family": "dipole layers between amorphous silica and largely crystalline hafnia", "design": {"dopant": "Ra", "codopant": "Ge", "share": 50}, "added_cations_1e14_per_cm2": {"Ge": 3.63, "Ra": 3.63}, "method": "Learned potentials made this structure. NEP89 quenched the two films, and PET-MAD relaxed them, and then, with every mass set to 25 u, melted the middle of the stack at 5000 K, held it at 3200 K for 4.5 ps, cooled it to 1400 K in 9 ps and then to 100 K, and relaxed it. r²SCAN at 500 eV (PAW, Γ point, dipole correction) then relaxed it for up to 12 steps, towards 0.12 eV/Å. Atoms tagged 0 stayed where the potentials put them, and those tagged 2 moved as one body. The undoped stacks' and crystalline oxides' values were calculated beforehand in the DFT code, with the same PAW files. A threshold shift is the vacuum step of a blank, which is the same stack with a layer of HfO₂, less this stack's.", "check_against_measurements": "This method missed its check: for six elements, differences between mean shifts were 0.32 V off, where 0.25 was allowed and predicting no change gives 0.44. That supports a large change's direction, and not its size. The other quantities are unchecked. No measured shift was compared for Ge. No measured shift was compared for Ra.", "limits": "There is no silicon channel, gate metal or fixed charge, and the layer was put at the interface by hand. The potentials have no explicit long-range electrostatics. PET-MAD's energies favour large dipoles more than r²SCAN's do, so it probably exaggerates differences between layers. The slab's free faces can set its gap. The melt's height is fixed by an assumed volume for each oxide, which the added thickness mostly repeats.", "note": "This is one small glass. Its step scatters from glass to glass by 0.6 to 1.2 V, depending on the layer, so only the mean of many is a prediction. A state's shares are as the DFT code divides it among the atoms, and another division would give other shares.", "zero_of_the_shifts": "The blank only adds HfO₂ to HfO₂, which should shift nothing, yet its vacuum step lies 0.26 ± 0.05 V from that of the stack with no layer, for an unknown cause. So the zero of these shifts is unsure by about that much, and those from the blank were mostly more negative than the measured ones.", "threshold_shift_of_all_cells_V": {"mean": -0.895, "standard_error": 0.082, "cells": 118, "mean_from_the_stack_with_no_layer": -0.644}, "r2SCAN": {"vacuum_step_hafnia_less_silica_eV": -2.079, "slab_gap_eV": 4.191, "highest_filled_state_shares": {"O": 0.94, "Si": 0.0, "Hf": 0.04, "Ge": 0.0, "Ra": 0.01}, "lowest_empty_state_shares": {"O": 0.39, "Si": 0.0, "Hf": 0.61, "Ge": 0.0, "Ra": 0.0}, "threshold_shift_V": -0.306, "largest_force_left_eV_per_angstrom": 0.111, "dopants": {"Ge": {"effective_coordination_number": 3.91, "oxygen_bond_angstrom": 1.752, "share_of_its_oxygens_on_Si": 0.47, "share_of_its_oxygens_on_Hf": 0.33}, "Ra": {"effective_coordination_number": 6.37, "oxygen_bond_angstrom": 2.863, "share_of_its_oxygens_on_Si": 0.22, "share_of_its_oxygens_on_Hf": 0.67}}, "Si_O_Si_bridges": 44, "oxygens_on_one_Si": 8, "O_O_bonds": 0}, "structure_from_the_learned_potentials": {"cell_angstrom": [10.5, 10.5, 30.0], "elements": "O Si Si Si O O O Si O O O Si Si O Si O Si Si Si O Si O O Si O O O Si Si O O O O O Si O O Si O O Si O O O O Si O O Si O O O O Si O Si O O O Si Si O O Si O O O O O O O O Hf O O Hf O O O O Hf O O Hf Hf O Hf O O O Hf O Hf O O O O O Hf O Hf O O O Hf O O Hf O O Hf Hf O O Hf O O O O Hf Hf O O O O Hf O Hf O O Hf O O O Hf O O O Hf O Hf O O Hf Ge O O O O O Ge Ra O Ge Ra Ra Ge O O O O O O Ra", "tags": "11100011111001000110111001011001110001011000001100101011000001110010000121212211121221122211111221212111221211112122221122111122221211222222112111111111111111111111", "positions_angstrom": [[4.302, 2.363, 12.249], [4.22, 3.866, 11.641], [6.229, 7.51, 9.366], [1.159, 3.825, 6.153], [6.919, 7.622, 6.169], [6.469, 1.469, 6.39], [10.352, 4.08, 10.109], [9.371, 3.305, 11.186], [9.1, 0.038, 13.852], [8.291, 0.204, 11.244], [4.105, 10.342, 11.535], [8.874, 3.632, 6.478], [10.361, 4.846, 8.654], [6.063, 0.515, 13.135], [3.841, 4.795, 5.957], [1.033, 4.197, 7.74], [7.846, 0.888, 7.067], [7.582, 1.196, 10.157], [3.746, 9.402, 10.279], [4.77, 3.497, 5.558], [5.982, 6.171, 12.083], [0.29, 0.728, 10.612], [10.44, 9.375, 12.092], [8.081, 8.376, 7.052], [1.217, 0.791, 8.39], [8.711, 4.503, 12.047], [1.856, 8.238, 7.57], [0.491, 8.086, 12.876], [0.939, 10.196, 9.586], [8.982, 2.022, 6.772], [10.392, 9.069, 9.022], [5.624, 4.597, 11.976], [4.992, 8.336, 10.103], [7.072, 6.414, 13.271], [2.26, 1.358, 7.287], [3.602, 4.779, 7.556], [3.718, 9.927, 8.78], [9.789, 0.436, 11.87], [2.317, 4.683, 5.364], [8.202, 2.675, 10.263], [5.162, 1.011, 11.893], [7.567, 8.204, 8.612], [1.594, 2.268, 6.138], [10.159, 4.002, 5.527], [4.715, 6.122, 5.635], [6.066, 3.047, 6.441], [4.572, 6.881, 12.616], [6.014, 1.278, 10.548], [0.318, 7.854, 8.046], [0.245, 6.421, 8.82], [2.103, 9.267, 10.373], [8.157, 9.908, 6.511], [0.666, 8.713, 14.382], [4.162, 3.597, 8.498], [9.808, 2.113, 12.26], [3.08, 6.266, 12.974], [7.372, 3.883, 5.916], [3.384, 2.216, 8.099], [7.768, 0.681, 8.653], [3.17, 9.232, 7.404], [5.41, 7.195, 6.645], [3.989, 3.89, 10.055], [6.658, 6.634, 10.676], [10.298, 9.999, 14.966], [5.585, 6.609, 8.16], [2.811, 0.039, 6.51], [3.026, 4.781, 12.299], [9.612, 7.793, 6.925], [8.996, 4.578, 7.801], [4.389, 8.449, 6.713], [5.712, 3.369, 8.013], [1.911, 7.316, 12.535], [4.252, 0.093, 24.207], [4.003, 8.602, 20.252], [5.724, 0.094, 22.822], [5.044, 10.439, 20.596], [2.959, 8.85, 24.579], [8.244, 7.092, 22.628], [6.05, 3.759, 19.07], [9.214, 8.715, 20.433], [1.881, 1.797, 19.161], [8.248, 3.593, 22.629], [0.839, 10.466, 19.007], [4.252, 3.593, 24.21], [6.836, 5.346, 23.114], [6.378, 8.911, 21.033], [2.308, 5.104, 19.21], [5.719, 7.094, 22.82], [0.153, 1.843, 24.63], [0.152, 8.844, 24.632], [7.228, 2.009, 19.189], [1.221, 5.274, 20.985], [10.194, 3.764, 20.726], [7.332, 2.079, 17.247], [4.003, 5.645, 20.163], [2.999, 0.094, 22.621], [5.4, 8.842, 24.635], [1.214, 8.826, 21.007], [9.504, 3.593, 24.21], [7.502, 2.304, 14.573], [1.586, 5.348, 23.108], [3.327, 0.45, 19.572], [9.282, 6.716, 18.651], [0.783, 1.853, 20.977], [1.589, 1.845, 23.107], [0.468, 7.096, 22.817], [6.356, 6.952, 18.913], [6.839, 1.843, 23.115], [8.616, 3.479, 19.522], [9.203, 5.505, 20.822], [7.773, 5.381, 19.166], [10.37, 7.114, 20.424], [5.724, 3.594, 22.823], [7.635, 5.015, 17.193], [1.588, 8.846, 23.105], [0.473, 0.095, 22.816], [0.15, 5.345, 24.632], [5.397, 5.345, 24.636], [1.458, 7.049, 19.032], [4.976, 3.812, 20.673], [9.502, 7.094, 24.21], [8.25, 0.087, 22.629], [6.442, 5.351, 21.034], [0.857, 0.743, 14.971], [5.924, 1.889, 20.99], [10.199, 10.391, 20.724], [2.997, 3.596, 22.626], [9.507, 0.091, 24.209], [8.21, 5.346, 24.583], [8.213, 1.846, 24.584], [2.411, 8.989, 19.07], [2.957, 5.35, 24.579], [5.968, 0.322, 18.908], [9.875, 6.924, 12.962], [6.837, 8.844, 23.113], [2.992, 7.103, 22.624], [0.471, 3.596, 22.817], [2.96, 1.846, 24.578], [4.249, 7.095, 24.208], [5.4, 1.843, 24.636], [5.363, 7.16, 20.612], [2.144, 1.863, 17.167], [8.21, 8.843, 24.586], [8.216, 3.466, 16.046], [1.014, 2.219, 15.882], [1.843, 3.434, 14.907], [9.761, 9.444, 16.335], [3.307, 3.226, 19.653], [10.046, 2.894, 16.456], [6.77, 10.113, 15.61], [7.386, 0.578, 14.327], [7.978, 9.208, 18.092], [4.682, 4.006, 15.736], [8.688, 5.685, 13.278], [0.227, 6.638, 16.378], [5.183, 6.784, 16.467], [3.062, 4.487, 15.597], [2.93, 6.024, 14.607], [2.571, 5.204, 17.161], [3.284, 8.57, 17.42], [8.715, 0.806, 19.774], [0.821, 3.669, 19.033], [8.985, 5.048, 14.846], [4.817, 1.291, 16.418]]}, "structure_after_r2SCAN": {"cell_angstrom": [10.5, 10.5, 30.0], "elements": "O Si Si Si O O O Si O O O Si Si O Si O Si Si Si O Si O O Si O O O Si Si O O O O O Si O O Si O O Si O O O O Si O O Si O O O O Si O Si O O O Si Si O O Si O O O O O O O O Hf O O Hf O O O O Hf O O Hf Hf O Hf O O O Hf O Hf O O O O O Hf O Hf O O O Hf O O Hf O O Hf Hf O O Hf O O O O Hf Hf O O O O Hf O Hf O O Hf O O O Hf O O O Hf O Hf O O Hf Ge O O O O O Ge Ra O Ge Ra Ra Ge O O O O O O Ra", "tags": "11100011111001000110111001011001110001011000001100101011000001110010000121212211121221122211111221212111221211112122221122111122221211222222112111111111111111111111", "positions_angstrom": [[4.268, 2.451, 12.217], [4.209, 3.969, 11.644], [6.222, 7.53, 9.357], [1.159, 3.825, 6.153], [6.919, 7.622, 6.169], [6.469, 1.469, 6.39], [10.388, 4.067, 10.083], [9.372, 3.373, 11.169], [9.1, 0.218, 13.834], [8.243, 0.285, 11.236], [4.131, 10.4, 11.528], [8.874, 3.632, 6.478], [10.361, 4.846, 8.654], [6.08, 0.673, 13.108], [3.841, 4.795, 5.957], [1.033, 4.197, 7.74], [7.846, 0.888, 7.067], [7.557, 1.27, 10.134], [3.751, 9.442, 10.288], [4.77, 3.497, 5.558], [6.0, 6.252, 12.076], [0.246, 0.749, 10.603], [10.356, 9.425, 12.091], [8.081, 8.376, 7.052], [1.217, 0.791, 8.39], [8.828, 4.668, 11.983], [1.856, 8.238, 7.57], [0.524, 8.258, 12.96], [0.919, 10.214, 9.596], [8.982, 2.022, 6.772], [10.392, 9.069, 9.022], [5.622, 4.679, 12.006], [4.994, 8.368, 10.101], [7.126, 6.533, 13.216], [2.26, 1.358, 7.287], [3.602, 4.779, 7.556], [3.718, 9.927, 8.78], [9.734, 0.503, 11.872], [2.317, 4.683, 5.364], [8.172, 2.756, 10.267], [5.154, 1.113, 11.869], [7.567, 8.204, 8.612], [1.594, 2.268, 6.138], [10.159, 4.002, 5.527], [4.715, 6.122, 5.635], [6.066, 3.047, 6.441], [4.602, 7.006, 12.57], [5.983, 1.365, 10.504], [0.318, 7.854, 8.046], [0.245, 6.421, 8.82], [2.103, 9.327, 10.4], [8.157, 9.908, 6.511], [0.774, 9.055, 14.376], [4.162, 3.597, 8.498], [9.797, 2.188, 12.23], [3.112, 6.417, 12.976], [7.372, 3.883, 5.916], [3.384, 2.216, 8.099], [7.768, 0.681, 8.653], [3.17, 9.232, 7.404], [5.41, 7.195, 6.645], [3.996, 3.956, 10.048], [6.668, 6.66, 10.652], [10.34, 10.305, 14.964], [5.585, 6.609, 8.16], [2.811, 0.039, 6.51], [3.04, 4.922, 12.312], [9.612, 7.793, 6.925], [8.996, 4.578, 7.801], [4.389, 8.449, 6.713], [5.712, 3.369, 8.013], [1.924, 7.468, 12.56], [4.129, 0.76, 24.276], [3.94, 9.226, 20.244], [5.602, 0.761, 22.891], [4.926, 11.068, 20.683], [2.837, 9.518, 24.648], [8.122, 7.76, 22.697], [6.001, 4.398, 19.138], [9.159, 9.355, 20.546], [1.803, 2.466, 19.21], [8.125, 4.26, 22.698], [0.747, 11.126, 19.06], [4.129, 4.261, 24.279], [6.714, 6.014, 23.182], [6.284, 9.549, 21.112], [2.258, 5.778, 19.252], [5.597, 7.762, 22.889], [0.03, 2.51, 24.699], [0.03, 9.512, 24.701], [7.128, 2.604, 19.298], [1.149, 5.952, 21.039], [10.128, 4.424, 20.775], [7.147, 2.518, 17.362], [3.932, 6.308, 20.239], [2.876, 0.762, 22.69], [5.277, 9.51, 24.704], [1.155, 9.491, 21.072], [9.381, 4.26, 24.279], [7.493, 2.43, 14.678], [1.463, 6.015, 23.177], [3.211, 1.115, 19.7], [9.207, 7.373, 18.708], [0.711, 2.521, 21.043], [1.467, 2.513, 23.176], [0.345, 7.764, 22.886], [6.278, 7.527, 18.874], [6.717, 2.511, 23.184], [8.526, 4.073, 19.658], [9.13, 6.157, 20.859], [7.725, 5.977, 19.148], [10.302, 7.761, 20.433], [5.601, 4.262, 22.892], [7.873, 5.403, 17.253], [1.466, 9.513, 23.174], [0.35, 0.762, 22.885], [0.028, 6.012, 24.701], [5.275, 6.012, 24.705], [1.428, 7.725, 19.044], [4.905, 4.48, 20.705], [9.379, 7.762, 24.278], [8.127, 0.755, 22.698], [6.363, 6.015, 21.101], [0.825, 1.12, 15.006], [5.837, 2.544, 21.075], [10.129, 11.042, 20.779], [2.874, 4.263, 22.694], [9.384, 0.759, 24.278], [8.088, 6.014, 24.652], [8.09, 2.513, 24.653], [2.331, 9.676, 19.104], [2.834, 6.017, 24.648], [5.861, 0.914, 19.037], [9.944, 7.078, 13.262], [6.715, 9.511, 23.182], [2.87, 7.771, 22.692], [0.349, 4.264, 22.886], [2.838, 2.514, 24.647], [4.126, 7.763, 24.277], [5.278, 2.511, 24.704], [5.342, 7.802, 20.595], [2.09, 2.382, 17.224], [8.088, 9.511, 24.655], [8.147, 3.72, 16.104], [0.914, 2.599, 15.945], [1.571, 4.015, 15.115], [9.76, 9.735, 16.307], [3.222, 3.897, 19.712], [9.886, 2.998, 16.618], [6.691, 10.221, 15.587], [7.351, 0.733, 14.348], [7.938, 9.825, 18.143], [4.504, 4.139, 15.818], [8.735, 5.802, 13.259], [-0.07, 6.951, 16.387], [4.94, 7.76, 16.312], [2.994, 4.876, 15.746], [3.036, 6.311, 14.615], [2.576, 5.812, 17.217], [3.286, 9.507, 17.441], [8.64, 1.444, 19.866], [0.743, 4.35, 19.067], [8.951, 5.107, 14.802], [4.699, 1.554, 16.534]]}, "run_times": ["melt and quench of 2 cells with the learned potential PET-MAD, 64 runs (164 atoms): 2,034 to 4,594 s each on 4 vCPUs (AMD EPYC, Intel Xeon).", "r²SCAN relaxation, 128 runs (164 atoms): 271 to 3,019 s each on 16 vCPUs (AMD EPYC, Intel Xeon).", "HSE06 single point, 4 runs (164 atoms): 438 to 837 s each on 16 vCPUs (AMD EPYC, Intel Xeon)."]}